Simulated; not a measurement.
{"film": "amorphous InGaZnO₄ of low density (4.75 g/cm³)", "defect": "one added H", "method": "Plane-wave PAW DFT in VASP 6.6.1, with the potentials In_d, Ga_d_GW, Zn, O and H, at 450 eV, in a periodic amorphous cell of about 72 metal atoms, made self-consistent at the one k-point (¼, ¼, ¼). Each run begins with a rough one in PBEsol, which in a charged cell gives a BRMIX warning, as it starts from neutral atoms. Every run is a single point at a structure that r²SCAN relaxed in our DFT code, in a cell that a learned potential had quenched. A defect's structure is a minimum from a search about one site. It needn't be the lowest there, nor its charge the stable one. The cell has one defect for about 100 O, and a uniform background cancels any charge. Its O are matched to the perfect film's by the least movement, which also names any vacant site, and a distance from the defect is from the nearest of that site and its H. The O K edge is the absorption of X-rays by one O's 1s electron, in the dipole approximation, as the mean of three polarisations. The cell is made self-consistent, without spin, with a whole 1s electron or half of one taken from that O and from the cell, in the meta-GGA r²SCAN or LAK. With that density held, the empty levels are found at four special k-points. A line's energy is its level, plus the cost in total energy of the whole hole in the same functional, plus one constant for each method, which puts crystalline ZnO's highest peak at 537.6 eV, the median of seven published spectra, which span 1.1 eV. Lines are Gaussians, 1 eV wide at half height, and there are no vibrations or excitations of a second electron. Everything is for 528 to 548 eV. The edge is where the cross-section first reaches 0.25 Mb, the mean energy is weighted by it, and a peak is a maximum that stands out by 3% of the highest. An initial-state shift is the depth of r²SCAN's 1s level with no hole, less the mean in the perfect cell. For that, the levels of the half of the atoms that lie furthest from the defect are aligned with the perfect cell's. The O is the hydroxyl's, or at a vacancy the one within 4 Å whose level the vacancy changes most, up or down. It's compared with the O at the same site of the perfect film. A film's spectrum would be the mean over all its O. The initial-state shifts aren't corrected for the charged defect's periodic images or background. In, Ga and Zn count as bonded to O within 2.65, 2.35 and 2.5 Å, and to H within 2.45, 2.2 and 2.25, and H to O within 1.3.", "film's_making": "The film is modelled by 8 cubic, periodic and stoichiometric cells of 168 atoms, with no surface and no hydrogen of their own. A learned potential cooled each from a melt, at 10 K/ps from 1,900 to 700 K, in a swollen box that it then released, which left it less dense, with wider voids. r²SCAN relaxed the cells to zero pressure, though a cube keeps a shear stress of about 1 GPa, and aged them: it put a vacancy (neutral, and +2) or a proton at each O, or a hydride beside each metal atom, relaxed, undid that and relaxed again, and kept any form that was over 0.04 eV lower with no O–O or metal–metal bond. A wider search can still find lower ones. A sputtered or ALD film isn't made so, and its structure may differ.", "known_errors": "At three sites in r²SCAN with a whole hole, a 3×3×3 mesh in place of the four k-points changed the cross-section by 1% on average, and moved the edge and peaks by at most 0.1 eV, though a faint peak can come or go. No larger cell was tried, and no second code has repeated a spectrum.", "lab_check": "Six measured peaks of crystalline β-Ga₂O₃, In₂O₃ and Mg(OH)₂ were compared with our nearest ones. On the scale that we had fixed beforehand, from the highest peaks of ZnO and MgO, r²SCAN's with a whole hole were 1.0 eV off on average, or 30% of the peaks' spacing, which misses our bar of 15%. That matched different peaks of MgO, so after seeing the spectra we set the scale here on ZnO alone. On it the miss is 0.5 eV (15%) with a whole hole in either functional, which is no fresh test. Half a hole does as well on the oxides, but gives no separate first peak in the hydroxide. The heights weren't checked, and we found no measured spectrum of a film like these or of a defect.", "series": "O K edges: added H atoms in amorphous InGaZnO₄ of low density (4.75 g/cm³)", "cell": {"name": "cell 5, site 161", "atoms_with_no_defect": "In24 Ga24 Zn24 O96", "side_Å": 13.77, "film's_density_g/cm³": 4.75}, "charge": "+1", "hydrogen_is": "a hydroxyl", "atoms_within_4_Å_of_the_defect_or_described_below,_by_their_numbers_in_this_cell,_xyz_in_Å": "H 168: 0.00 0.00 0.00; O 162: -0.37 0.63 -0.68; O 110: 0.41 -1.35 0.96; Ga 29: -0.90 -0.19 -2.28; Ga 41: -0.46 2.46 -0.19; Zn 49: -1.36 -2.05 0.78; In 11: 2.21 -1.93 0.25; O 155: -1.82 -0.87 2.26; O 161: -1.08 2.49 1.51; O 93: -2.07 -1.54 -1.89; In 9: 0.12 -0.83 3.10; O 109: 1.21 0.95 2.83; O 102: 1.21 3.11 -0.41; O 96: 0.51 -0.49 -3.37; O 99: 2.76 -1.43 -1.65; O 101: 3.48 -0.28 1.04; O 98: -1.76 3.22 -1.21; O 126: -2.13 0.84 -3.18; Ga 24: 3.01 0.84 2.47", "about_this_form": ["This form is a minimum in r²SCAN, but not in HSE06. Relaxing it in HSE06 in our DFT code led to another structure, with a move of 0.9 Å and a formation energy about 0.1 eV lower. All values here, HSE06's included, are at r²SCAN's structure."], "O": "atom 162", "is": "a hydroxyl's O", "neighbours_(and_how_many_O_each_metal_has)": "Ga at 1.87 Å (4 O), Ga at 1.90 Å (4 O); H at 1.000 Å", "from_the_defect_Å": 1.0, "in_the_perfect_film": "Ga at 1.83 Å (4 O), Ga at 1.87 Å (4 O), Zn at 2.06 Å (4 O)", "moved_from_there_Å": 0.41, "initial-state_shift_in_r²SCAN_eV": 1.24, "of_which_the_change_from_the_perfect_film_eV": 1.07, "absorption_in_the_perfect_film": {"cross-section_in_Mb_at_every_0.5_eV_from_528_eV": {"r²SCAN, whole hole": "0.00 0.00 0.00 0.00 0.00 0.00 0.01 0.04 0.15 0.35 0.51 0.64 0.85 1.15 1.29 1.19 0.96 0.80 0.80 0.85 0.78 0.63 0.57 0.59 0.62 0.59 0.52 0.50 0.47 0.40 0.35 0.32 0.32 0.33 0.34 0.34 0.32 0.29 0.28 0.27 0.27", "r²SCAN, half a hole": "0.00 0.00 0.00 0.00 0.00 0.01 0.03 0.08 0.17 0.28 0.36 0.45 0.66 0.91 1.08 1.17 1.14 1.10 1.09 1.11 1.02 0.80 0.73 0.78 0.85 0.81 0.76 0.72 0.63 0.54 0.45 0.42 0.41 0.41 0.42 0.40 0.38 0.34 0.31 0.30 0.31", "LAK, whole hole": "0.00 0.00 0.00 0.00 0.00 0.00 0.02 0.06 0.20 0.40 0.55 0.69 0.89 1.08 1.17 1.12 0.94 0.81 0.82 0.82 0.70 0.58 0.54 0.56 0.60 0.56 0.49 0.47 0.44 0.39 0.35 0.33 0.34 0.35 0.34 0.33 0.30 0.28 0.27 0.26 0.27"}, "peaks_in_eV_(and_Mb)": {"r²SCAN, whole hole": "535.0 (1.29), 537.5 (0.85), 540.0 (0.62)", "r²SCAN, half a hole": "535.6 (1.18), 540.1 (0.85)", "LAK, whole hole": "535.1 (1.18), 540.0 (0.60)"}, "edge_eV": {"r²SCAN, whole hole": 532.27, "r²SCAN, half a hole": 532.37, "LAK, whole hole": 532.13}, "mean_energy_eV": {"r²SCAN, whole hole": 538.45, "r²SCAN, half a hole": 538.94, "LAK, whole hole": 538.38}}, "absorption_with_the_defect": {"cross-section_in_Mb_at_every_0.5_eV_from_528_eV": {"r²SCAN, whole hole": "0.00 0.00 0.00 0.00 0.00 0.00 0.00 0.00 0.00 0.00 0.02 0.08 0.21 0.30 0.37 0.55 0.83 1.02 1.02 1.12 1.36 1.54 1.65 1.45 1.09 0.93 0.80 0.67 0.59 0.50 0.44 0.40 0.33 0.28 0.27 0.29 0.30 0.30 0.32 0.33 0.31", "r²SCAN, half a hole": "0.00 0.00 0.00 0.00 0.00 0.00 0.00 0.00 0.00 0.01 0.04 0.11 0.16 0.20 0.25 0.37 0.56 0.69 0.74 0.78 0.82 1.03 1.37 1.48 1.35 1.36 1.44 1.40 1.19 0.93 0.80 0.64 0.48 0.41 0.39 0.39 0.40 0.41 0.42 0.40 0.37", "LAK, whole hole": "0.00 0.00 0.00 0.00 0.00 0.00 0.00 0.00 0.00 0.00 0.02 0.09 0.21 0.31 0.39 0.60 0.84 0.97 1.03 1.14 1.33 1.51 1.58 1.35 1.03 0.89 0.76 0.65 0.58 0.49 0.44 0.40 0.33 0.28 0.28 0.29 0.31 0.31 0.33 0.33 0.31"}, "peaks_in_eV_(and_Mb)": {"r²SCAN, whole hole": "539.0 (1.65)", "r²SCAN, half a hole": "539.4 (1.48), 541.1 (1.44)", "LAK, whole hole": "538.9 (1.59)"}, "edge_eV": {"r²SCAN, whole hole": 534.17, "r²SCAN, half a hole": 535.02, "LAK, whole hole": 534.16}, "mean_energy_eV": {"r²SCAN, whole hole": 539.72, "r²SCAN, half a hole": 540.66, "LAK, whole hole": 539.72}}, "change_from_the_perfect_film_eV": {"edge": {"r²SCAN, whole hole": 1.91, "r²SCAN, half a hole": 2.64, "LAK, whole hole": 2.02}, "mean energy": {"r²SCAN, whole hole": 1.28, "r²SCAN, half a hole": 1.72, "LAK, whole hole": 1.34}}, "run_times": ["r²SCAN ground state, with core levels and field gradients, in VASP, 2 runs (168 to 169 atoms): 722 to 758 s each on 16 vCPUs (Intel Xeon).", "r²SCAN single point with a core hole, and its absorption at that density, in VASP, 2 runs (168 to 169 atoms): 4,518 to 6,511 s each on 16 vCPUs (AMD EPYC, Intel Xeon).", "r²SCAN single point with half a core hole, and its absorption at that density, in VASP, 2 runs (168 to 169 atoms): 2,848 to 4,164 s each on 16 vCPUs (AMD EPYC).", "LAK single point with a core hole, and its absorption at that density, in VASP, 2 runs (168 to 169 atoms): 3,013 to 4,750 s each on 16 vCPUs (AMD EPYC).", "LAK ground state, with core levels and field gradients, in VASP, 2 runs (168 to 169 atoms): 924 to 1,189 s each on 16 vCPUs (Intel Xeon)."]}